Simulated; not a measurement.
{"formula": "Ni(N2H5)2(SO4)2", "space_group": "P-1", "property": "dielectric response", "method": {"name": "r²SCAN+U+rVV10 (U = 2.4 eV on Ni) finite displacements for the vibrations and the Born charges, by forces and Berry phases, and HSE06 perturbation theory for the electronic permittivity, at 0 K, in its magnetic order", "program": "dft", "known_error": "In our tests of this method on magnetic insulators in which HSE06 gave a value, most of them with a U, the electronic permittivity was typically 5% from the measured one (12 crystals, whose mean errors reached 10%), and the static one typically 7% (15, many measured at room temperature, whose mean errors reached 21%), but no tested crystal was molecular or hydrogen-bonded or was made of layers or chains."}, "notes": ["Perturbation theory here doesn't take r²SCAN with spin, so the electronic permittivity is HSE06's, on the same structure.", "Harmonic stretches of bonds to H lie several per cent above the real ones.", "Any group that turns in the real crystal, and would add to the static permittivity, is held here in one orientation.", "The indices and the reflectance, at normal incidence, hold well below the gap and above the vibrations, and the polarisability is by Clausius and Mossotti's relation. A single permittivity is a mean over directions, and the single index and the reflectance follow from the mean electronic permittivity. The principal indices are listed lowest first, and the birefringence is their spread.", "Tensors have x along a and y in the plane of a and b, and a Born tensor is that of the atom at its site's listed position, with a row for each direction of the field. An element's sites are numbered in the structure's order.", "The listed frequencies are harmonic, at Γ and transverse, with each degenerate set given once. Stability away from Γ wasn't calculated.", "The remaining notes are on the crystal's structure and ground state.", "In our tests on oxides of divalent Mn or Ni, the gap in r²SCAN with a U was mostly too narrow, by up to 1.8 eV.", "r²SCAN+U+rVV10 can choose the wrong magnetic order, or give one to a crystal that really has none."], "values": {"static_permittivity": 6.09, "electronic_permittivity": 2.59, "ionic_permittivity": 3.51, "refractive_index": 1.61, "principal_refractive_indices": [1.601, 1.603, 1.621], "birefringence": 0.02, "reflectance_below_the_gap": 0.054, "electronic_polarisability_Å3_per_formula_unit": 17.1, "static_permittivity_tensor": [[6.29, 0.62, -0.09], [0.62, 6.13, 0.66], [-0.09, 0.66, 5.86]], "electronic_permittivity_tensor": [[2.61, 0.01, 0.02], [0.01, 2.57, 0.01], [0.02, 0.01, 2.58]], "born_charges_e": [{"site": "Ni", "mean": 2.03, "tensor": [[2.42, -0.06, 0.01], [0, 1.84, -0.04], [0.06, 0.3, 1.84]]}, {"site": "N1", "mean": -0.44, "tensor": [[-0.37, -0.2, 0], [-0.21, -0.3, 0.1], [0.02, 0.02, -0.66]]}, {"site": "N2", "mean": -0.46, "tensor": [[-0.24, -0.2, -0.11], [-0.23, -0.47, -0.01], [-0.02, 0.03, -0.67]]}, {"site": "H1", "mean": 0.44, "tensor": [[0.49, 0.09, 0.07], [0.14, 0.53, -0.01], [0.02, -0.02, 0.3]]}, {"site": "H2", "mean": 0.38, "tensor": [[0.29, 0.06, 0.03], [0.05, 0.24, -0.04], [0.04, 0.08, 0.6]]}, {"site": "H3", "mean": 0.57, "tensor": [[0.5, 0.33, 0.1], [0.31, 0.84, 0.3], [0.07, 0.18, 0.36]]}, {"site": "H4", "mean": 0.59, "tensor": [[0.23, 0.06, -0.02], [0.05, 0.22, -0.09], [-0.09, -0.2, 1.33]]}, {"site": "H5", "mean": 0.48, "tensor": [[0.55, 0.11, -0.03], [0.11, 0.56, -0.02], [-0.05, 0, 0.32]]}, {"site": "S", "mean": 3.57, "tensor": [[3.8, 0.08, 0.09], [0.05, 3.37, 0.23], [-0.07, 0.07, 3.53]]}, {"site": "O1", "mean": -1.61, "tensor": [[-2.31, -0.06, 0.67], [-0.1, -1.25, -0.15], [0.62, -0.15, -1.26]]}, {"site": "O2", "mean": -1.59, "tensor": [[-1.09, 0.06, 0.07], [0.1, -1.86, -0.54], [0.17, -0.53, -1.82]]}, {"site": "O3", "mean": -1.44, "tensor": [[-1.05, -0.08, -0.04], [-0.03, -1.8, 0.43], [-0.02, 0.51, -1.47]]}, {"site": "O4", "mean": -1.5, "tensor": [[-2.01, -0.22, -0.83], [-0.25, -1.01, -0.19], [-0.72, -0.14, -1.48]]}], "infrared_active_frequencies_cm-1": [109, 136, 153, 177, 191, 230, 241, 256, 263, 321, 378, 424, 457, 498, 592, 605, 617, 668, 975, 1034, 1039, 1067, 1110, 1150, 1203, 1348, 1452, 1538, 1601, 1637, 1677, 3040, 3190, 3389, 3414, 3452], "permittivity_that_each_adds": [0.3, 0.37, 0.02, 0.43, 0.21, 0.23, 0.14, 0.45, 0.36, 0.16, 0.05, 0.03, 0.0, 0.01, 0.04, 0.07, 0.09, 0.02, 0.02, 0.14, 0.01, 0.13, 0.13, 0.02, 0.0, 0.0, 0.0, 0.01, 0.0, 0.0, 0.0, 0.03, 0.02, 0.01, 0.01, 0.01], "other_optical_frequencies_cm-1": [73, 96, 114, 147, 175, 189, 216, 218, 254, 308, 387, 410, 439, 474, 589, 614, 617, 649, 978, 1033, 1042, 1058, 1128, 1185, 1211, 1339, 1446, 1538, 1610, 1640, 1681, 3015, 3189, 3390, 3415, 3446], "highest_polar_longitudinal_frequency_cm-1": 3466}, "structure": {"cell": {"a": 5.234, "b": 5.774, "c": 7.217, "alpha": 89.65, "beta": 105.53, "gamma": 99.59}, "sites": [["Ni", "1a", 0, 0, 0], ["N", "2i", 0.0721, 0.8394, 0.2624], ["N", "2i", 0.2286, 0.6535, 0.2815], ["H", "2i", 0.1093, 0.2366, 0.7182], ["H", "2i", 0.1668, 0.951, 0.3788], ["H", "2i", 0.1166, 0.5112, 0.1932], ["H", "2i", 0.2766, 0.6019, 0.4238], ["H", "2i", 0.402, 0.7144, 0.2437], ["S", "2i", 0.3667, 0.7608, 0.7884], ["O", "2i", 0.1487, 0.7374, 0.8903], ["O", "2i", 0.3143, 0.5457, 0.6632], ["O", "2i", 0.359, 0.97, 0.6713], ["O", "2i", 0.3709, 0.226, 0.0658]], "relaxed_in": "r²SCAN+U+rVV10 (U = 2.4 eV on Ni)", "starting_structure": "a measured one from the Crystallography Open Database"}, "ground_state": {"method": "r²SCAN+U+rVV10", "program": "dft", "energy_above_hull_meV_per_atom": 85, "magnetic_order": "antiferromagnetic"}, "notes_on_the_results": {"notes": ["Of the 3.51 that the ions add to the mean permittivity, 0.45 comes from the vibration at 256 cm⁻¹ (kinetic energy 44% N, 24% O, 15% H and 11% Ni), 0.43 from that at 177 cm⁻¹ (41% O, 30% Ni and 17% N) and 0.37 from that at 136 cm⁻¹ (32% O, 27% N, 26% H and 13% Ni). The lowest vibration that adds 0.1 or more is at 109 cm⁻¹ (65% O, 18% N and 11% Ni), and adds 0.30. The polar vibrations' mean frequency, weighted by what each adds and taken over inverse squares, is 200 cm⁻¹.", "The lowest optical vibration's kinetic energy is 52% O, 21% N, 16% S and 11% H, and the highest one's 92% H.", "The structure's symmetry forbids piezoelectricity.", "For comparison, the crystal was relaxed again and calculated wholly in PBEsol, with a U of 6.2 eV on Ni, without dispersion forces. Its volume there is 1.8% larger. Its gap on the k-mesh is then 3.94 eV. That gives a mean electronic permittivity of 2.77 and a static one of 6.93, with the lowest vibration at 79 cm⁻¹. That relaxation, and any run in PBEsol with phonons or Berry phases, count in this record's times, but not in its values."]}, "run_times": {"this_property": ["r²SCAN+U+rVV10 finite-difference Γ-point phonons with their ground state (50 atoms, 36 k-points, spin-polarised): 13 min on 16 vCPUs (AMD EPYC).", "r²SCAN+U+rVV10 single point with Berry-phase polarisation, 76 runs (50 atoms, 36 k-points, spin-polarised): 8 s to 1.9 min each on 16 vCPUs, summing to 36 min.", "HSE06 single point (50 atoms, 8 k-points, spin-polarised): 19 s on 16 vCPUs (AMD EPYC).", "HSE06 DFPT permittivity and Born charges with their ground state (50 atoms, 8 k-points, further k-points of its own for the field's response, spin-polarised): 3.7 min on 32 vCPUs (AMD EPYC).", "PBEsol+U single point (50 atoms, 36 k-points, spin-polarised): 7 s on 16 vCPUs (AMD EPYC).", "PBEsol+U relaxation, 2 runs (50 atoms, spin-polarised): 22 s (96 k-points, 2 steps) and 38 s (36 k-points, 11 steps) on 16 vCPUs.", "PBEsol+U single point with band energies, 3 runs (50 atoms, 96 k-points, spin-polarised): from 37 s (bands at 15 k-points) to 63 s (bands at 117 k-points) on 16 vCPUs (Intel Xeon), summing to 2.7 min.", "PBEsol+U DFPT Γ-point phonons, permittivity and Born charges with their ground state (50 atoms, 36 k-points, further k-points of its own for the field's response, spin-polarised): 7.1 min on 16 vCPUs (Intel Xeon).", "Together these used 18 vCPU-hours."]}}